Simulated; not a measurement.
{"material": "amorphous MgAl₂O₄", "defect": "Sb in place of Al", "method": "These results are calculated by density functional theory, in the hybrid HSE06 unless a key names another functional. The film is modelled by 6 periodic cells, with no surface, which were chosen from 8 for a low energy and a wide gap. First the learned potential PET-MAD-S 1.6 quenched them from the melt at about 60 K/ps, with springs to keep hot anions from pairing. r²SCAN then aged each by keeping whichever of over 100 local disturbances lowered it, and r²SCAN+rVV10 relaxed it to zero stress. Plain r²SCAN then relaxed its atoms once more. Each site is a random Al atom of a cell. The film only relaxes about the defect, and isn't melted or annealed with it, so an impurity that was there during growth may be bonded otherwise. Our plane-wave PAW DFT code relaxed each charge at fixed volume and spin, first in r²SCAN (500 eV) from distorted starts and from the neighbouring charges' structures, and then in HSE06 (450 eV) from the best of those, at the k-point (¼, ¼, ¼), with Γ too for the band edges. Spin–orbit coupling and zero-point motion are left out. Charged cells have Kumagai and Oba's correction, and vertical levels that of Gake et al., both in our own code, with the film's dielectric constants from perturbation theory in r²SCAN, at Γ in one to three of its cells.", "known_error": "In our tests, mostly on vacancies, H and main-group guests in oxides and nitrides, a site's thermodynamic level in HSE06 moved by 0.05 eV in VASP at the same structures (root mean square), by 0.2 in a cell four times as large, and by 0.2 with 60% more starts, which moved a mean of six sites by 0.1. Most hardly moved, and a few by 1 eV or more. Those starts moved HSE06's vertical levels by 0.4 eV, and formation energies in both HSE06 and r²SCAN by 0.2, apart from two sites in Si₃N₄. Where we compared them, HSE06's gaps of such cells lay from about 1.5 eV under measured ones (SiO₂ and AlN) to about 1 over (Nb₂O₅), so whether a level near an edge is in a real film's gap isn't settled.", "check_against_measurements": "In HSE06, eleven vertical levels in amorphous oxides were 0.9 eV from measured absorption, photoemission and detrapping energies (root mean square), which misses our bar of 0.6, though an absorption also has the attraction that these leave out. The error in a change was 1.2 eV, against 2.1 for predicting none. HSE06's thermodynamic levels in two silicate glasses failed against redox potentials in melts: under 80% of pairs were in order, and changes were worse than predicting none. A melt compensates each charge and these cells don't, and the errors follow the defect's charge, by about 1 eV for each unit.", "definitions": "A level is the Fermi level at which two relaxed charges are equal in energy, whatever barrier lies between them. A vertical level keeps the atoms of its first charge, and has no attraction between electron and hole. Each method's edges are its own highest filled and lowest empty levels of the same cell with nothing added. They can be tail states, and they and the film's own traps can lie on the miscoordinated atoms that a fast quench leaves. U is the level at which a charge gains an electron less that at which it loses one. It is given only at sites where every carrier is on or beside the defect, and the spin on the Sb changes in both steps with no bond between anions made or broken, so its mean needn't be the difference of the mean levels. A carrier counts as spread if under about half of it lies in a sphere of 15 atoms' volume. So small a cell can't hold a shallow, hydrogen-like state. A state with no unpaired electron is spin-restricted. Each method has its own state of each charge, which is the lowest that it found, except that one with a spread carrier has to be 0.7 eV lower to count, and one with a carrier trapped elsewhere 0.5 eV. Charges that weren't tried can be lower, as the film itself can trap further carriers. A bond is any contact within 0.45 Å of the covalent radii's sum that no third atom bridges at over 80°. Formation energies have the Fermi level at the method's own valence edge, and exchange atoms with rhombohedral Sb and fcc Al. They leave out what the glass itself gained, where undoing the defect shows a gain. If the Sb held all the change, its formal valence would be the charge plus 3. An atom's spin or share is that in its Voronoi cell.", "charges_tried": ["+2", "+1", "0", "−1"], "site": "1 of 6", "place_angstrom": [6.97, 7.8, 2.28], "bonds_of_the_Al_that_was_there_in_r2scan": "O at 1.75, O at 1.76, O at 1.79, O at 1.86, O at 2.28 Å", "the_host_cells_atoms_by_number_of_bonds_in_r2scan": {"Al": {"4": 15, "5": 14, "6": 1}, "Mg": {"4": 8, "5": 6, "6": 1}, "O": {"2": 1, "3": 34, "4": 25}}, "structure_before_relaxing_made_from_the_r2scan_host": {"lattice_angstrom": [[10.447, 0.019, -0.04], [0.021, 10.266, 0.181], [-0.04, 0.179, 10.483]], "positions_angstrom": {"Al1": [1.26, 9.81, 3.85], "Al2": [0.5, 5.47, 6.06], "Al3": [0.88, 9.59, 0.73], "Al4": [9.5, 1.02, 5.87], "Al5": [7.28, 7.59, 9.92], "Al6": [8.82, 6.41, 8.09], "Al7": [5.81, 3.59, 3.94], "Al8": [3.01, 1.25, 1.59], "Al9": [2.69, 9.31, 6.82], "Al10": [2.61, 4.46, 4.42], "Al11": [8.78, 2.96, 1.05], "Al12": [8.59, 1.31, 3.38], "Al13": [6.08, 1.05, 8.55], "Al14": [-0.02, 8.35, 6.32], "Al15": [10.11, 1.51, 8.99], "Al16": [6.67, 5.59, 6.21], "Al17": [2.53, 4.34, 1.5], "Al18": [4.44, 6.99, 9.82], "Al19": [10.18, 4.74, 2.85], "Al20": [4.85, 5.85, 2.76], "Al21": [2.59, 7.57, 1.63], "Al22": [10.04, 7.88, 3.13], "Al23": [8.16, 9.79, 7.99], "Al24": [4.93, 3.29, 6.98], "Al25": [8.31, 9.95, 0.69], "Al26": [6.52, 5.01, 0.51], "Al27": [3.02, 1.26, 8.93], "Al28": [1.56, 2.87, 6.96], "Al29": [5.95, 0.3, 2.87], "Mg30": [8.68, 3.75, 5.47], "Mg31": [3.55, 6.3, 6.71], "Mg32": [9.9, 6.55, 0.6], "Mg33": [7.75, 8.5, 5.01], "Mg34": [5.0, 9.57, 0.45], "Mg35": [0.29, 4.43, 9.39], "Mg36": [1.4, 7.34, 9.02], "Mg37": [5.56, 8.5, 7.25], "Mg38": [3.33, 4.59, 9.17], "Mg39": [4.09, 8.54, 4.29], "Mg40": [5.49, 2.54, 1.22], "Mg41": [0.75, 2.35, 4.04], "Mg42": [7.63, 3.83, 8.84], "Mg43": [6.4, 1.0, 5.35], "Mg44": [3.48, 1.31, 4.71], "O45": [8.1, 4.94, 7.19], "O46": [8.33, 7.61, 3.38], "O47": [6.29, 2.11, 3.04], "O48": [1.29, 7.9, 0.38], "O49": [3.16, 6.56, 8.63], "O50": [5.9, 4.55, 2.19], "O51": [6.51, 10.25, 7.29], "O52": [3.9, 7.97, 0.52], "O53": [0.26, 6.43, 2.46], "O54": [2.41, 2.96, 5.32], "O55": [3.41, 2.98, 7.92], "O56": [8.26, 8.09, 8.47], "O57": [1.31, 1.8, 8.44], "O58": [5.7, 8.05, 9.17], "O59": [10.15, 0.65, 4.17], "O60": [3.54, 2.92, 1.36], "O61": [8.13, 1.91, 5.16], "O62": [8.53, 8.11, 0.65], "O63": [0.98, 4.48, 7.48], "O64": [10.07, 4.85, 4.65], "O65": [2.24, 0.46, 0.18], "O66": [4.96, 10.26, 4.51], "O67": [8.47, 1.17, 1.51], "O68": [6.98, 4.56, 4.82], "O69": [6.47, 6.74, 0.97], "O70": [3.47, 0.06, 7.75], "O71": [7.61, 5.84, 9.54], "O72": [6.65, 9.45, 1.67], "O73": [9.95, 10.44, 10.28], "O74": [6.72, 7.32, 6.18], "O75": [9.02, 9.45, 6.33], "O76": [9.4, 4.67, 1.2], "O77": [1.54, 4.07, 2.99], "O78": [4.29, 4.69, 4.03], "O79": [7.11, 3.31, 0.3], "O80": [9.12, 1.01, 7.67], "O81": [9.45, 2.94, 2.91], "O82": [1.84, 4.65, 10.42], "O83": [4.72, 1.17, 9.65], "O84": [0.08, 2.43, 6.05], "O85": [3.9, 8.13, 6.25], "O86": [7.34, 0.18, 9.45], "O87": [1.24, 8.59, 7.5], "O88": [9.44, 2.98, 9.72], "O89": [2.2, 10.16, 5.4], "O90": [4.61, 0.6, 1.73], "O91": [6.28, 2.67, 7.94], "O92": [7.46, 10.18, 4.02], "O93": [10.21, 6.29, 9.2], "O94": [5.47, 7.4, 3.31], "O95": [2.14, 5.79, 5.45], "O96": [2.59, 8.63, 3.02], "O97": [5.09, 2.52, 5.4], "O98": [3.23, 5.92, 1.98], "O99": [0.41, 8.31, 4.65], "O100": [2.06, 1.15, 3.04], "O101": [4.9, 5.28, 10.12], "O102": [0.18, 9.35, 2.34], "O103": [5.09, 5.05, 6.88], "O104": [9.89, 6.76, 6.63], "Sb105": [6.97, 7.8, 2.28]}}, "gap_in_hse06_ev": 5.34, "gap_in_r2scan_ev": 4.27, "levels": [{"charges": "+2/+1", "above_valence_edge_in_hse06_ev": 3.1, "below_conduction_edge_in_hse06_ev": 2.24, "above_valence_edge_in_r2scan_ev": 2.2}, {"charges": "+1/0", "above_valence_edge_in_hse06_ev": 2.08, "below_conduction_edge_in_hse06_ev": 3.26, "above_valence_edge_in_r2scan_ev": 1.26}, {"charges": "0/−1", "above_valence_edge_in_hse06_ev": 5.35, "below_conduction_edge_in_hse06_ev": -0.01, "above_valence_edge_in_r2scan_ev": 4.48, "notes_on_hse06": ["Here it lies above the conduction edge, so charge −1 is at best metastable."]}, {"charges": "+2/0", "above_valence_edge_in_hse06_ev": 2.59, "below_conduction_edge_in_hse06_ev": 2.75, "above_valence_edge_in_r2scan_ev": 1.73}], "vertical_levels": [{"from_charge": "+2", "to_charge": "+1", "above_valence_edge_in_hse06_ev": 5.08, "below_conduction_edge_in_hse06_ev": 0.26}, {"from_charge": "+1", "to_charge": "+2", "above_valence_edge_in_hse06_ev": 0.63, "below_conduction_edge_in_hse06_ev": 4.71}, {"from_charge": "+1", "to_charge": "0", "above_valence_edge_in_hse06_ev": 4.03, "below_conduction_edge_in_hse06_ev": 1.31}, {"from_charge": "0", "to_charge": "+1", "above_valence_edge_in_hse06_ev": 0.01, "below_conduction_edge_in_hse06_ev": 5.33}, {"from_charge": "−1", "to_charge": "0", "above_valence_edge_in_hse06_ev": 3.02, "below_conduction_edge_in_hse06_ev": 2.32}], "u_by_charge_in_hse06_ev": {"+1": -1.01, "0": 3.27}, "states_in_hse06": [{"charge": "+2", "unpaired_electrons": 0, "lowest_of_the_charges_tried_at_fermi_levels": "below 2.59 eV", "formation_energy_in_r2scan_ev": 2.68, "correction_included_in_hse06_ev": 1.15, "bonds_of_the_added_Sb": "O at 1.92, O at 1.96, O at 1.97, O at 1.98, O at 2.03, O at 2.09 Å", "unpaired_electrons_tried_in_either_method": [0], "starts": {"HSE06": 1, "r²SCAN": 7}, "largest_force_ev_per_angstrom": 0.039, "relaxed_positions_of_atoms_that_moved_over_0.15_angstrom": {"Al5": [7.17, 7.77, 10.0], "Al6": [8.62, 6.42, 8.17], "Al8": [2.9, 1.35, 1.55], "Al9": [2.95, 9.27, 6.86], "Al12": [8.75, 1.07, 3.29], "Al13": [5.68, 0.72, 8.41], "Al16": [6.67, 5.09, 6.61], "Al22": [10.24, 7.85, 3.14], "Al24": [4.71, 3.12, 6.9], "Al25": [8.23, 10.15, 0.54], "Al29": [5.89, 0.46, 2.82], "Mg30": [8.79, 3.44, 4.98], "Mg33": [8.36, 6.35, 5.09], "Mg34": [4.65, 9.63, 0.54], "Mg37": [5.93, 8.2, 7.18], "Mg40": [5.43, 2.46, 0.98], "Mg42": [7.72, 3.02, 8.68], "Mg43": [6.33, 0.99, 5.52], "Mg44": [3.55, 1.31, 4.57], "O45": [8.09, 4.65, 7.58], "O46": [8.54, 7.29, 3.41], "O47": [6.28, 2.19, 2.88], "O50": [6.11, 4.69, 2.25], "O51": [6.53, 10.05, 7.23], "O52": [3.75, 7.96, 0.49], "O53": [0.43, 6.44, 2.36], "O55": [3.26, 2.94, 7.97], "O56": [8.21, 8.21, 8.59], "O57": [1.26, 1.58, 8.21], "O61": [8.09, 1.59, 4.97], "O62": [8.41, 8.32, 0.85], "O64": [9.91, 5.07, 4.62], "O66": [5.11, 10.29, 4.5], "O68": [7.09, 4.49, 4.96], "O69": [6.36, 6.93, 1.14], "O70": [3.75, 0.16, 7.74], "O71": [7.66, 6.09, 9.81], "O72": [6.42, 9.67, 1.43], "O73": [9.86, 10.38, 10.15], "O74": [7.1, 6.78, 6.56], "O75": [9.37, 9.61, 6.67], "O80": [8.89, 1.37, 7.68], "O81": [9.49, 2.93, 3.05], "O83": [4.6, 1.24, 9.77], "O84": [0.02, 2.49, 5.89], "O85": [4.15, 8.07, 6.3], "O86": [7.23, 0.32, 9.37], "O87": [1.49, 8.47, 7.45], "O88": [9.58, 2.92, 9.83], "O89": [2.47, 10.04, 5.36], "O90": [4.42, 0.64, 1.84], "O91": [6.05, 2.34, 7.74], "O92": [7.55, 9.84, 3.52], "O94": [5.54, 7.47, 3.48], "O103": [4.96, 4.86, 6.97], "Sb105": [7.11, 8.16, 2.48]}}, {"charge": "+1", "unpaired_electrons": 1, "carriers": "on or beside the defect", "formation_energy_in_r2scan_ev": 4.88, "correction_included_in_hse06_ev": 0.42, "bonds_of_the_added_Sb": "O at 1.97, O at 1.98, O at 1.99, O at 2.06, O at 2.19 Å", "atoms_with_most_spin": [{"atom": "Sb105", "spin": 0.38}, {"atom": "O46", "spin": 0.21, "from_the_added_atom_angstrom": 2.0, "bonds": "Al at 1.75, Mg at 1.91, Sb at 1.99 Å"}, {"atom": "O69", "spin": 0.13, "from_the_added_atom_angstrom": 2.0, "bonds": "Al at 1.85, Al at 1.86, Sb at 1.98, Al at 2.25 Å"}, {"atom": "O94", "spin": 0.11, "from_the_added_atom_angstrom": 2.1, "bonds": "Al at 1.76, Sb at 2.06, Mg at 2.07 Å"}], "unpaired_electrons_tried_in_either_method": [1], "starts": {"HSE06": 1, "r²SCAN": 14}, "largest_force_ev_per_angstrom": 0.02, "relaxed_positions_of_atoms_that_moved_over_0.15_angstrom": {"Al5": [7.21, 7.58, 9.78], "Al22": [10.26, 7.88, 3.21], "Mg33": [7.78, 8.64, 5.16], "O46": [8.56, 7.77, 3.65], "O58": [5.65, 8.02, 9.01], "O69": [6.22, 6.8, 0.72], "O94": [5.31, 7.35, 3.3], "O99": [0.59, 8.34, 4.71], "Sb105": [7.11, 7.55, 2.32]}}, {"charge": "0", "unpaired_electrons": 0, "carriers": "on or beside the defect", "lowest_of_the_charges_tried_at_fermi_levels": "above 2.59 eV", "formation_energy_in_r2scan_ev": 6.14, "bonds_of_the_added_Sb": "O at 1.99, O at 2.08, O at 2.16, O at 2.19, O at 2.23, Mg at 2.83 Å", "unpaired_electrons_tried_in_either_method": [0, 2], "starts": {"HSE06": 1, "r²SCAN": 22}, "largest_force_ev_per_angstrom": 0.01, "relaxed_positions_of_atoms_that_moved_over_0.15_angstrom": {"Al1": [1.0, 10.18, 4.01], "Al6": [8.97, 6.4, 8.15], "Al11": [8.95, 2.9, 0.97], "Al12": [8.34, 1.46, 3.36], "Al17": [2.46, 4.13, 1.48], "Al18": [4.68, 6.86, 9.79], "Al19": [9.75, 4.88, 2.77], "Al20": [4.7, 5.73, 2.71], "Al21": [2.82, 7.42, 1.36], "Al22": [11.29, 7.81, 3.11], "Al26": [6.83, 5.1, 0.74], "Mg32": [9.71, 6.36, 0.6], "Mg33": [7.89, 8.57, 5.0], "Mg35": [0.35, 4.37, 9.55], "Mg38": [3.55, 4.5, 9.22], "Mg40": [5.57, 2.76, 1.19], "Mg41": [0.56, 2.63, 4.04], "O46": [8.15, 5.69, 2.02], "O49": [3.26, 6.43, 8.71], "O52": [4.03, 7.97, 0.3], "O53": [0.1, 6.45, 2.47], "O58": [5.82, 7.86, 8.91], "O59": [9.98, 0.86, 4.13], "O60": [3.65, 2.81, 1.57], "O61": [7.98, 1.95, 5.2], "O69": [6.33, 6.9, 0.82], "O71": [7.89, 5.91, 9.71], "O74": [6.74, 7.37, 6.0], "O76": [10.05, 4.34, 1.0], "O79": [7.29, 3.37, 0.39], "O81": [9.14, 3.1, 2.91], "O82": [2.05, 4.17, 10.31], "O89": [2.09, 10.25, 5.47], "O90": [4.38, 0.21, 1.9], "O93": [10.37, 6.29, 9.24], "O94": [5.35, 7.26, 3.22], "O96": [2.6, 7.89, 3.04], "O98": [3.29, 5.73, 1.63], "O99": [0.41, 8.46, 4.68], "O101": [5.22, 5.16, 10.08], "O102": [0.59, 9.41, 2.4], "Sb105": [7.33, 7.55, 2.41]}}, {"charge": "−1", "unpaired_electrons": 1, "carriers": "on or beside the defect", "formation_energy_in_r2scan_ev": 10.61, "correction_included_in_hse06_ev": 0.0, "bonds_of_the_added_Sb": "O at 2.08, O at 2.24, O at 2.29, O at 2.43 Å", "atoms_with_most_spin": [{"atom": "Sb105", "spin": 0.53}], "other_minima": [{"uncorrected_energy_over_this_in_hse06_ev": 0.14, "unpaired_electrons": 1}], "unpaired_electrons_tried_in_either_method": [1], "starts": {"HSE06": 2, "r²SCAN": 28}, "largest_force_ev_per_angstrom": 0.022, "relaxed_positions_of_atoms_that_moved_over_0.15_angstrom": {"Al20": [4.66, 5.74, 2.73], "Al22": [10.35, 7.85, 3.29], "Mg33": [7.74, 8.63, 5.08], "Mg40": [5.47, 2.43, 1.12], "O46": [8.77, 7.63, 3.89], "O52": [3.82, 8.03, 0.37], "O58": [5.67, 8.03, 8.97], "O69": [6.09, 6.78, 0.65], "O72": [6.66, 9.69, 1.54], "O76": [9.67, 4.55, 1.08], "O78": [4.2, 4.49, 3.9], "O82": [1.84, 4.48, 10.38], "O94": [5.1, 7.2, 3.47], "O98": [3.14, 5.89, 1.83], "O99": [0.73, 8.35, 4.77], "O101": [4.87, 5.14, 9.95], "Sb105": [7.31, 7.22, 2.47]}}]}